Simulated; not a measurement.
{"formula": "Pd4CuAl", "space_group": "C2/m", "property": "optical response and colour of a metal", "method": {"name": "r²SCAN", "program": "dft", "known_error": "In our tests on 21 metals, its reflectance near 633 nm missed the measured one by 4 percentage points in the median, but by 19 to 28 in copper, TiN and AuAl₂, and in an earlier test by 38 in VN."}, "notes": ["The spectrum is that of independent particles, without local fields or spin–orbit coupling. The free electrons' damping isn't calculated, but taken as 0.1 eV. The transitions between bands are smeared by 0.1 eV, and their lifetimes, which would smooth peaks and dips, are left out.", "A reflectance is a flat surface's at normal incidence, and the colour is that of its mirror reflection in daylight. They and ε are means over polarisations. The film is free-standing and has that mean ε, and the sunlight is AM1.5G. The sphere is far smaller than the wavelength, and a value for a range is a mean over photon energy.", "The lowest plasmon is taken as the first energy at which ε₁ rises through zero with an ε₂ under 2, or under 5 if that zero is sharp."], "structure": {"cell": {"a": 10.619, "b": 2.88, "c": 5.714, "beta": 105.67}, "sites": [["Pd", "4i", 0.3464, 0, 0.1765], ["Pd", "4i", 0.3464, 0, 0.67], ["Cu", "2a", 0, 0, 0], ["Al", "2c", 0, 0, 0.5]], "relaxed_in": "r²SCAN", "starting_structure": "a calculated one from the Alexandria database"}, "values": {"unscreened_plasma_energy_of_free_electrons_eV": 6.15, "least_unscreened_plasma_energy_over_polarisations_eV": 5.77, "polarisation_of_plasmon_and_onset": "in the direction in which the crystal conducts best", "lowest_plasmon_eV": null, "interband_onset_eV": null, "reflectance_percent": {"450 nm": 53, "550 nm": 60, "633 nm": 63, "650 nm": 64}, "permittivity_at_633_nm": {"ε1": -9.0, "ε2": 17}, "interband_ε2": {"0.5 eV": 43, "0.75 eV": 27, "1 eV": 27, "1.25 eV": 26, "1.5 eV": 22, "2 eV": 16, "3 eV": 9.7, "5 eV": 4.9}, "plasmonic_quality_−ε1/ε2_at_633_nm": 0.53, "colour_CIELAB": {"L*": 82, "a*": 0, "b*": 7, "C*": 7}, "sunlight_absorbed_by_an_opaque_piece_percent": 34, "daylight_through_a_10_nm_film_percent": 29, "width_of_hyperbolic_range_eV": 0.0, "absorption_of_a_small_sphere_in_water_um2_per_um3": {"400 to 700 nm": 21, "700 to 1350 nm": 5.0}, "mean_interband_ε2_from_800_to_2500_nm": 27}, "ground_state": {"method": "r²SCAN", "program": "dft", "energy_above_hull_meV_per_atom": 8, "magnetic_order": "none"}, "notes_on_the_results": {"notes": ["The free electrons' plasma energy is 6.15 eV (6.6 along b, 6.1 at 30° from c and 5.8 at 14° from a). The plasmon is given for light polarised in the direction in which the crystal conducts best. That polarisation's ε₁ first rises through zero at 5.28 eV, but with an ε₂ of 4.6 that is too damped to count as a plasmon. With such a loss a zero counts only if its width is under a fifth of its energy, and this one's width is more than that energy. That polarisation has no plasmon up to 24 eV.", "For light polarised in the direction in which the crystal conducts best, the ε₂ of the transitions between bands is already over 1 at 0.3 eV, the lowest energy that is looked at, so no onset is given.", "The absorption of a small sphere of it in water has no strong, clear peak between 0.5 and 5 eV, but rises to 79 μm² per μm³ by 5 eV. The sphere's plasmon needs ε₁ near −3.5 and a small ε₂.", "From 5.98 eV to 7.10 eV, ε₁ is negative for one polarisation and positive for another, and that is the widest of several such stretches. But to count as hyperbolic it has to be larger in size than ε₂ in both, and no such range is 0.05 eV wide. Within that stretch it comes nearest at 6.45 eV, where ε is −0.32 + 3.8i nearly perpendicular to the ab plane and 0.34 + 3.9i along b.", "The remaining notes are on the crystal's structure and ground state.", "The crystal lies 8 meV per atom above another structure of this formula, one built by analogy with a form of Pd₄CuGa, in space group Cmmm."]}, "run_times": {"this_property": ["r²SCAN single point with independent-particle optics (6 atoms, 768 k-points, 47 empty bands): 50 min on 4 vCPUs (AMD EPYC)."]}}